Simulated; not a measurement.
{"formula": "Ba3WO6", "space_group": "P2_1/c", "property": "band gap", "method": {"name": "HSE06, without phonons or spin–orbit coupling, but for the values that name the coupling", "program": "dft"}, "notes": ["The change that spin–orbit coupling makes to the gap is from HSE06 made self-consistent with it.", "Coordinates of k are in the reciprocal axes of the conventional cell."], "structure": {"cell": {"a": 6.153, "b": 6.293, "c": 10.643, "beta": 124.6}, "sites": [["Ba", "2a", 0, 0, 0], ["Ba", "4e", 0.2588, 0.0385, 0.7479], ["W", "2d", 0.5, 0, 0.5], ["O", "4e", 0.2006, 0.0383, 0.2911], ["O", "4e", 0.2904, 0.6759, 0.0413], ["O", "4e", 0.3897, 0.2515, 0.0584]], "relaxed_in": "r²SCAN", "starting_structure": "a calculated one from the Alexandria database"}, "values": {"band_gap_eV": 4.27, "gap_type": "indirect", "valence_top_at": "zone-boundary point k = (0, 0.5, 0.5)", "conduction_bottom_at": "Γ", "least_direct_gap_eV": 4.39, "least_direct_gap_at": "Γ", "band_gap_with_spin_orbit_eV": 4.24, "least_direct_gap_with_spin_orbit_eV": 4.37}, "ground_state": {"method": "r²SCAN", "program": "dft", "energy_above_hull_meV_per_atom": 27, "band_gap_eV": 3.28, "band_gap_with_spin_orbit_eV": 3.25, "magnetic_order": "none"}, "notes_on_the_results": {"notes": ["The remaining notes are on the crystal's structure and ground state.", "The crystal lies 27 meV per atom above another structure of this formula, one built by analogy with a form of Sr₃WO₆, in space group P1."], "on_the_method": {"known_error": "In our tests on 35 oxides of early transition metals to which it gave over 4 eV, HSE06's gap was always wider than the measured one, mostly an edge of absorption, by 1.0 eV on average."}}, "run_times": {"this_property": ["HSE06 single point with band energies, 2 runs (20 atoms): 24 s (12 k-points, bands at 1 k-point) and 32 s (18 k-points, bands at 9 k-points) on 16 vCPUs (AMD EPYC).", "HSE06+SOC single point with band energies (20 atoms, 12 k-points, bands at 1 k-point): 78 s on 32 vCPUs (AMD EPYC).", "Together these used 57 vCPU-minutes."]}}